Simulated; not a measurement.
{"material": "amorphous Hf₀.₉Ba₀.₁O₁.₉ on Si", "family": "amorphous insulators on silicon, germanium and other cubic channels", "design": {"channel": "Si", "host": "Hf", "guest": "Ba", "share": 0.1, "nitrogen": 0}, "what": "one cell of amorphous Hf₀.₉Ba₀.₁O₁.₉", "formula": "Ba3Hf31O65", "method": "Quenched from the melt with the learned potential PET-MAD, which also gave the vibrations, and relaxed with its cell in r²SCAN (our DFT code). The gap with vibrations is from one snapshot, so its difference from the gap at rest is noisy. A gap is at Γ. It passes over one filled level for every 20 anions, and up to as many empty ones that are spread over fewer than ten atoms. The optical permittivity is from r²SCAN in VASP.", "check_against_measurements": {"summary": "This method failed its check, against internal photoemission from one group on 12 channels and photoemission from seven groups on silicon. Between channels, a change in the insulator's conduction edge over the channel's valence edge was 0.68 eV off (root mean square), where 0.5 was allowed and predicting no change gives 0.70. A change of insulator was 0.69 eV off for electrons, against 0.64, and 0.87 for holes, against 0.92. Without silica, both were about twice as far off as predicting no change. Against internal photoemission, the conduction edges of insulators other than silica lay 0.5 eV too low on silicon, on average, and 0.5 eV too high on germanium. Barriers for holes were 0.7 eV too high on average, and Al₂O₃'s and HfO₂'s on silicon 0.9 to 2.3 eV too high. Nine of the alloy channels weren't compared, SiGe among them. The channel's gap, which the barrier for electrons subtracts, is unchecked, as are the density, the permittivity and the bonds.", "properties": {}}, "caveats": ["By our own rule, a cell is partly crystallised if its cations' strongest Bragg peak is over half a perfect crystal's. Glassy ones have 0.15 to 0.4 of it, and some lie between.", "The hybrid's gaps of these glasses can miss those of real films by about 2 eV either way. Silica's is 9.9 eV against a measured 8.9 (Afanas'ev and Stesmans, 2000)."], "quench_ps": 13.8, "partly_crystallised": false, "density_g_cm3": 8.616, "optical_permittivity_zz": 3.996, "gap_ev": {"r2scan": 4.546, "hse06": 5.61, "dielectric_dependent_pbe0": 6.372, "dielectric_dependent_pbe0_with_vibrations": 5.999}, "cations": {"Ba": {"anions_around": 6.667, "median_bond_angstrom": 2.827}, "Hf": {"anions_around": 6.419, "median_bond_angstrom": 2.112}}, "largest_force_left_ev_angstrom": 0.044, "structure_from_learned_potential": {"lattice_angstrom": [[11.071, 0.0, 0.0], [0.0, 11.071, 0.0], [0.0, 0.0, 11.071]], "sites_fractional": [["Ba", 0.1542, 0.135, 0.4078], ["O", 0.0364, 0.6507, 0.5415], ["O", 0.4715, 0.2387, 0.708], ["O", 0.3288, 0.2449, 0.5084], ["Hf", 0.3678, 0.8569, 0.3306], ["Hf", 0.6698, 0.722, 0.665], ["Hf", 0.663, 0.4631, 0.4036], ["Hf", 0.8336, 0.2345, 0.4929], ["O", 0.7512, 0.0096, 0.238], ["O", 0.856, 0.9934, 0.78], ["O", 0.6594, 0.626, 0.5065], ["Hf", 0.5958, 0.2791, 0.0034], ["O", 0.9452, 0.4799, 0.6556], ["O", 0.5713, 0.3096, 0.3478], ["O", 0.2513, 0.9876, 0.2486], ["Hf", 0.6265, 0.1223, 0.3176], ["Hf", 0.1565, 0.7886, 0.5382], ["O", 0.4132, 0.9397, 0.0668], ["Hf", 0.7643, 0.9838, 0.6142], ["O", 0.2233, 0.4469, 0.3861], ["O", 0.4034, 0.8592, 0.8317], ["O", 0.708, 0.364, 0.5541], ["O", 0.3124, 0.4855, 0.809], ["O", 0.6865, 0.586, 0.2564], ["Hf", 0.1182, 0.189, 0.9467], ["Hf", 0.0414, 0.4729, 0.4835], ["O", 0.2744, 0.9212, 0.4831], ["O", 0.1011, 0.8824, 0.0222], ["Hf", 0.8838, 0.5991, 0.2376], ["Hf", 0.3075, 0.4484, 0.996], ["Ba", 0.4286, 0.008, 0.6328], ["O", 0.4204, 0.3079, 0.9924], ["O", 0.5053, 0.6518, 0.7005], ["O", 0.8983, 0.0499, 0.4944], ["Hf", 0.9478, 0.6649, 0.7086], ["Hf", 0.5237, 0.5921, 0.1446], ["O", 0.6607, 0.1132, 0.5009], ["Hf", 0.3781, 0.1011, 0.1602], ["O", 0.0019, 0.7295, 0.1618], ["O", 0.1649, 0.0175, 0.8341], ["Hf", 0.8948, 0.1545, 0.1574], ["O", 0.714, 0.8904, 0.4547], ["O", 0.9657, 0.2732, 0.8345], ["O", 0.0457, 0.2278, 0.1191], ["O", 0.2585, 0.1043, 0.0227], ["Hf", 0.8738, 0.9245, 0.3573], ["Hf", 0.6413, 0.7467, 0.3634], ["O", 0.0494, 0.5723, 0.8407], ["O", 0.0655, 0.8295, 0.6931], ["O", 0.4896, 0.5451, 0.3609], ["O", 0.6252, 0.4477, 0.0722], ["O", 0.6434, 0.1596, 0.8604], ["Hf", 0.3861, 0.3628, 0.3773], ["O", 0.2158, 0.7421, 0.9057], ["O", 0.1519, 0.3666, 0.9519], ["Hf", 0.3598, 0.6718, 0.8159], ["Hf", 0.4172, 0.6279, 0.5289], ["O", 0.8467, 0.4762, 0.3828], ["O", 0.1977, 0.252, 0.766], ["O", 0.2547, 0.7617, 0.2085], ["O", 0.8348, 0.7967, 0.6305], ["O", 0.1687, 0.4333, 0.6137], ["O", 0.4904, 0.7917, 0.4691], ["O", 0.8062, 0.2212, 0.3127], ["O", 0.9558, 0.07, 0.9702], ["O", 0.2843, 0.696, 0.6437], ["Hf", 0.2783, 0.9204, 0.9476], ["O", 0.6282, 0.8968, 0.7018], ["Hf", 0.833, 0.1599, 0.8637], ["Ba", 0.6126, 0.9057, 0.9789], ["O", 0.4775, 0.0143, 0.3159], ["Hf", 0.7364, 0.5458, 0.9507], ["O", 0.5585, 0.1554, 0.1366], ["Hf", 0.0774, 0.406, 0.7717], ["O", 0.2791, 0.6884, 0.4137], ["O", 0.9349, 0.7631, 0.8853], ["O", 0.7661, 0.6229, 0.781], ["Hf", 0.2198, 0.5813, 0.2573], ["O", 0.4344, 0.4493, 0.5588], ["O", 0.1705, 0.5584, 0.082], ["Hf", 0.3233, 0.3385, 0.6668], ["O", 0.0458, 0.5553, 0.3105], ["O", 0.9841, 0.0116, 0.2333], ["O", 0.9979, 0.2934, 0.485], ["O", 0.4193, 0.6047, 0.9845], ["O", 0.3263, 0.2374, 0.2627], ["O", 0.8215, 0.7567, 0.3075], ["O", 0.6715, 0.3932, 0.8494], ["Hf", 0.1077, 0.8755, 0.2064], ["O", 0.3677, 0.4858, 0.1811], ["O", 0.8813, 0.5538, 0.0568], ["Hf", 0.0101, 0.9222, 0.8473], ["O", 0.0501, 0.8549, 0.3882], ["O", 0.6434, 0.6778, 0.0178], ["Hf", 0.0632, 0.6781, 0.9938], ["O", 0.5143, 0.7617, 0.2311], ["O", 0.7819, 0.2255, 0.0338], ["Hf", 0.6371, 0.2891, 0.7074], ["O", 0.7876, 0.181, 0.6763]]}, "structure_after_r2scan": {"lattice_angstrom": [[11.443, -0.064, 0.341], [-0.064, 10.929, 0.138], [0.341, 0.138, 10.777]], "sites_fractional": [["Ba", 0.1544, 0.1348, 0.4211], ["O", 0.0625, 0.6422, 0.547], ["O", 0.4754, 0.243, 0.7172], ["O", 0.3313, 0.2472, 0.5102], ["Hf", 0.3637, 0.8675, 0.3026], ["Hf", 0.6865, 0.7347, 0.6457], ["Hf", 0.6418, 0.4717, 0.3933], ["Hf", 0.8231, 0.2613, 0.4639], ["O", 0.6791, 0.9533, 0.2577], ["O", 0.8671, 0.0051, 0.7663], ["O", 0.6373, 0.6376, 0.4907], ["Hf", 0.6066, 0.2813, 0.0093], ["O", 0.9601, 0.4711, 0.6704], ["O", 0.5582, 0.3109, 0.3416], ["O", 0.2281, 0.9997, 0.2401], ["Hf", 0.6098, 0.1135, 0.3189], ["Hf", 0.1804, 0.7829, 0.5432], ["O", 0.3979, 0.9423, 0.0894], ["Hf", 0.7493, 0.0164, 0.6209], ["O", 0.2213, 0.455, 0.3902], ["O", 0.4067, 0.8694, 0.8387], ["O", 0.6954, 0.377, 0.5465], ["O", 0.3216, 0.4841, 0.8139], ["O", 0.6835, 0.607, 0.2469], ["Hf", 0.122, 0.1773, 0.946], ["Hf", 0.0627, 0.4646, 0.4975], ["O", 0.2763, 0.9273, 0.4784], ["O", 0.0937, 0.8824, 0.0222], ["Hf", 0.8793, 0.5877, 0.2401], ["Hf", 0.3111, 0.4407, 0.0042], ["Ba", 0.4299, 0.0103, 0.6176], ["O", 0.428, 0.2964, 0.0182], ["O", 0.5186, 0.6719, 0.6948], ["O", 0.8837, 0.0508, 0.4935], ["Hf", 0.9576, 0.659, 0.711], ["Hf", 0.5197, 0.5958, 0.1438], ["O", 0.6404, 0.1187, 0.5134], ["Hf", 0.3759, 0.1256, 0.1489], ["O", 0.0174, 0.711, 0.1764], ["O", 0.164, 0.0147, 0.8347], ["Hf", 0.8948, 0.1246, 0.1525], ["O", 0.7102, 0.8756, 0.4943], ["O", 0.9801, 0.2693, 0.842], ["O", 0.045, 0.1957, 0.1318], ["O", 0.2678, 0.1089, 0.0082], ["Hf", 0.8945, 0.8774, 0.4269], ["Hf", 0.6455, 0.7839, 0.334], ["O", 0.0657, 0.5761, 0.8417], ["O", 0.0745, 0.8298, 0.6919], ["O", 0.484, 0.5464, 0.342], ["O", 0.6266, 0.4498, 0.0772], ["O", 0.652, 0.1627, 0.8573], ["Hf", 0.3806, 0.3715, 0.3678], ["O", 0.2262, 0.7422, 0.9101], ["O", 0.1604, 0.3552, 0.967], ["Hf", 0.3747, 0.677, 0.8179], ["Hf", 0.4366, 0.6438, 0.5175], ["O", 0.8129, 0.4336, 0.3456], ["O", 0.208, 0.2489, 0.774], ["O", 0.2424, 0.7689, 0.1981], ["O", 0.8676, 0.7788, 0.5983], ["O", 0.1818, 0.4267, 0.6221], ["O", 0.4898, 0.8135, 0.4409], ["O", 0.7879, 0.1854, 0.3001], ["O", 0.9454, 0.0611, 0.9703], ["O", 0.305, 0.7005, 0.6448], ["Hf", 0.2766, 0.9209, 0.9562], ["O", 0.6493, 0.8945, 0.7266], ["Hf", 0.8392, 0.1663, 0.8579], ["Ba", 0.6011, 0.9133, 0.9853], ["O", 0.4473, 0.0392, 0.3201], ["Hf", 0.7398, 0.5542, 0.9479], ["O", 0.5619, 0.1462, 0.1349], ["Hf", 0.0933, 0.4062, 0.7867], ["O", 0.2927, 0.6928, 0.4039], ["O", 0.9406, 0.7601, 0.8875], ["O", 0.7763, 0.6285, 0.7693], ["Hf", 0.2007, 0.5891, 0.2548], ["O", 0.4377, 0.4586, 0.5502], ["O", 0.1736, 0.5531, 0.0772], ["Hf", 0.3358, 0.3393, 0.6697], ["O", 0.0305, 0.5347, 0.3222], ["O", 0.9415, 0.9716, 0.2484], ["O", 0.987, 0.2981, 0.4709], ["O", 0.4248, 0.6, 0.9824], ["O", 0.3096, 0.2488, 0.2593], ["O", 0.8292, 0.7441, 0.3274], ["O", 0.6753, 0.4004, 0.8499], ["Hf", 0.0962, 0.8815, 0.2122], ["O", 0.3555, 0.4923, 0.1854], ["O", 0.8782, 0.5587, 0.0548], ["Hf", 0.0089, 0.9237, 0.8412], ["O", 0.0668, 0.8479, 0.4046], ["O", 0.6424, 0.6833, 0.0055], ["Hf", 0.0707, 0.6807, 0.9951], ["O", 0.508, 0.7679, 0.211], ["O", 0.7823, 0.2173, 0.0354], ["Hf", 0.6373, 0.2965, 0.7087], ["O", 0.7921, 0.2044, 0.666]]}, "run_times": ["r²SCAN and HSE06 on the channel's crystal in our DFT code (8 atoms): 26 s on 16 vCPUs (Intel Xeon).", "melt, quench and vibrations of the glass with PET-MAD, 6 runs (99 atoms): 970 to 2,578 s each on 4 vCPUs (AMD EPYC, Intel Xeon).", "r²SCAN relaxation of the glass in our DFT code, 6 runs (99 atoms): 268 to 733 s each on 16 vCPUs (Intel Xeon).", "levels of the glass in our DFT code, once with HSE06 and twice with dielectric-dependent PBE0, 6 runs (99 atoms): 452 to 945 s each on 16 vCPUs (AMD EPYC, Intel Xeon).", "melt and quench of the insulator on the channel with PET-MAD, 10 runs (214 atoms): 519 to 1,431 s each on 16 vCPUs (AMD EPYC, Intel Xeon).", "r²SCAN relaxation of the stack in our DFT code, 10 runs (214 atoms): 172 to 521 s each on 16 vCPUs (AMD EPYC, Intel Xeon)."]}